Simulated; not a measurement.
{"formula": "CsAg2PS4", "space_group": "I222", "property": "orbital make-up of the electronic states", "method": {"name": "r²SCAN+rVV10, with Löwdin's projections of the states", "program": "our DFT code", "known_error": "In our tests on 61 crystals, our DFT code and VASP agreed within 0.05 eV on a centre and 1 point on a share nine times in ten, but another choice of orbitals often changes a share by 10 to 60% of itself, and typically moves a centre by 0.1 eV, or by 0.3 for an early metal's d and 0.7 for a metal's p."}, "notes": ["Our DFT code projects the states on free atoms' orbitals, made orthogonal by Löwdin's method, and our own script averages over energy, so counts and shares are approximate.", "A shell's centre is the mean energy of the middle 80% of its filled states, over all its element's atoms, and its marks are the means around their 10% and 90% points. Its count includes its share of the bonds, so a formally empty shell has one too.", "Energies are from the valence-band top, and states are counted down to −12 eV, or −17 for Cs 5p, P 3p and S 3p. A shell may have gaps between its marks, so its centre is a mean and needn't be a level. Weight in a distant band can pull a mark far out, and the centre too.", "The shares of the highest filled and the lowest empty state are means over any states that are degenerate with them. Those within 0.3 eV can differ, since a flatter band nearby can outweigh that state.", "The empty d shell of Cs isn't projected on, so the other atoms' shares take in part of that weight.", "These states are calculated without spin–orbit coupling, which would split Cs 5p.", "The remaining notes are on the crystal's structure and ground state.", "r²SCAN+rVV10 puts Cu's and Ag's filled d levels too high, so such a compound's gap is typically 0.6 to 1.1 eV too narrow, and can close."], "caution": "Some of these results are doubtful; see the notes after them.", "values": {"filled_shells": {"Cs 5p": {"electrons_per_atom": 6.0, "centre_eV": -8.05, "lower_mark_eV": -8.3, "upper_mark_eV": -7.0}, "Ag 4d": {"electrons_per_atom": 9.8, "centre_eV": -3.75, "lower_mark_eV": -4.8, "upper_mark_eV": -2.4}, "P 3p": {"electrons_per_atom": 2.8, "centre_eV": null, "lower_mark_eV": null, "upper_mark_eV": -4.6}, "S 3p": {"electrons_per_atom": 4.7, "centre_eV": -3.27, "lower_mark_eV": -6.8, "upper_mark_eV": -1.2}}, "shares_within_0.3_eV_of_the_valence_band_top_percent": {"S 3p": 63, "Ag 4d": 27, "P 3p": 1, "the rest": 10}, "shares_within_0.3_eV_of_the_conduction_band_bottom_percent": {"S 3p": 39, "P 3p": 4, "Ag 4d": 3, "the rest": 54}, "shares_of_the_highest_filled_state_percent": {"S 3p": 65, "Ag 4d": 27, "the rest": 8}, "shares_of_the_lowest_empty_state_percent": {"S 3p": 10, "Ag 4d": 4, "the rest": 86}}, "structure": {"cell": {"a": 6.439, "b": 7.382, "c": 8.464}, "sites": [["Cs", "2a", 0, 0, 0], ["Ag", "4j", 0, 0.5, 0.1801], ["P", "2c", 0, 0, 0.5], ["S", "8k", 0.179, 0.1682, 0.3617]], "relaxed_in": "r²SCAN+rVV10", "starting_structure": "a calculated one from the Alexandria database"}, "ground_state": {"method": "r²SCAN+rVV10", "program": "our DFT code", "energy_above_hull_meV_per_atom": 14, "magnetic_order": "none"}, "notes_on_the_results": {"notes": ["Part of P 3p lies far down, among the s bands, which pull its lower mark down to −13.7 eV, and can pull its centre too, which comes out at −8.49 eV, so neither is given as a value.", "The highest energy at which Cs 5p holds most of the states is −7.73 eV, and the next band begins 0.95 eV above that.", "The rest of the states lies in shells that aren't named, such as most elements' outer s, or in no orbital, as between the atoms. At the conduction-band bottom it is so large that the named shells are a poor description. Most metals' empty p shells aren't projected on, so their neighbours' counts and shares take in part of that weight."]}, "run_times": {"this_property": ["Our DFT code, r²SCAN+rVV10 single point with density of states (8 atoms, 5×5×5 k-mesh, 11×11×11 k-mesh for the density of states): 15 s on 16 vCPUs (AMD EPYC)."]}}